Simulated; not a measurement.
{"formula": "YbRu2Si2", "space_group": "I4/mmm", "property": "electron–phonon coupling and superconductivity", "method": {"name": "An attempt at harmonic phonons and their coupling to the electrons by linear response in r²SCAN, without spin–orbit coupling, and then at the isotropic Eliashberg equations, with an assumed μ* of 0.13, the conventional value (arXiv:cond-mat/9604124), which we take at the phonons' root mean square energy", "program": "dft", "known_error": "In our tests on 39 superconductors it gave 0.3 to 5.5 times the measured transition temperature, and typically 1.3 times, on 20 its λ was typically 1.5 times the value inferred from experiment, and a few metals that hardly superconduct, or don't, got transitions of up to 12 K, but no crystal in those tests has f electrons among its bands."}, "notes": ["The DFT code relaxed the crystal again in r²SCAN, where its volume is the same. Linear response gave its harmonic phonons and their coupling to the electrons, on a mesh that stands for a supercell 12 Å wide. The electrons' smearing of 0.4 eV, with which the phonons were calculated, can hide a weak charge-density wave. For the sums over the Fermi surface, the phonons and their coupling were interpolated onto a much denser mesh.", "The remaining notes are on the crystal's structure and ground state.", "r²SCAN binds trivalent Yb too weakly, by about 0.6 eV for each Yb atom beyond its usual error, and divalent YbCl₂ by 0.4, in our tests against measurement. It also puts Yb's filled 4f levels too high, which narrows the gap of a compound of divalent Yb or closes it."], "caution": "Some of these results are doubtful; see the notes after them.", "values": {"electron_phonon_coupling_lambda": null, "superconducting_temperature_K": null}, "structure": {"cell": {"a": 4.167, "c": 9.524}, "sites": [["Yb", "2a", 0, 0, 0], ["Ru", "4d", 0, 0.5, 0.25], ["Si", "4e", 0, 0, 0.3664]], "relaxed_in": "r²SCAN", "starting_structure": "a calculated one from the Materials Project"}, "ground_state": {"method": "r²SCAN", "program": "dft", "energy_above_hull_meV_per_atom": 0, "magnetic_order": "antiferromagnetic"}, "notes_on_the_results": {"notes": ["No value is given. The ground state has moments, which a run in PBEsol didn't keep, and this calculation is of the crystal without them.", "The run's numbers follow all the same. They may be far off.", "Coupling: λ = 0.15, with 0.59 states per eV per atom at r²SCAN's Fermi level. The density of states is averaged over much less than 0.1 eV, and a mean over that range differs from it. The phonons that couple have a logarithmic mean of 19.3 meV and a root mean square of 26.5 meV, so λ⟨ω²⟩ = 109 meV². That product goes inversely as the mass of the atoms that move, so it weighs light atoms most, and compares the strength of scattering only between crystals of like masses. The highest phonon is 49.6 meV.", "Phonons under 20.3 meV give half of λ. By wavevector, the 33% of the zone that couples most strongly gives half. The three lowest of the 15 branches give 22%. By the atoms that move, Yb gives 0.03, Ru gives 0.08 and Si gives 0.04.", "Transition: the isotropic Eliashberg equations give none down to 0.1 K with an assumed repulsion of μ* = 0.13, or even 0.10.", "The coupling makes the electrons 1 + λ = 1.15 times as heavy, and with that their heat capacity over the temperature is γ = 7.96 mJ/(mol K²) per formula unit. The bands alone give a plasma energy of E = 2.7 eV and a Fermi speed of v = 0.29 × 10⁶ m/s, in the mean over directions. With no isotropic transition, no gap, penetration depth or coherence length is given.", "With an eighth of the points on the mesh for the Fermi surface, λ comes out 7% lower. That is usually mostly the coarser mesh's own error, and no error bar. The density of states on the mesh for the Fermi surface is 3% below the converged one, so λ is probably about as much too low. The figure that is given for the states at the Fermi level is the converged one, and not the mesh's. The phonons' own mesh wasn't refined. At q = (0.5, 0, 0.5) in the reciprocal axes of the cell that is given, where a distortion would double the primitive cell, the phonons are merely interpolated, so an instability there could be missed.", "r²SCAN treats the f electrons of Yb as ordinary band electrons, which is wrong where they are nearly localised. Their repulsion, which is left out, makes them heavier, and can break pairs or bind them without phonons, so the real heat capacity and transition may be quite different. Semilocal functionals put Yb's filled 4f levels too high, which makes metals of some of its compounds that are really insulators, and this may be one. Spin–orbit coupling is left out, which may matter with Yb.", "The remaining notes are on the crystal's structure and ground state.", "DFT often gives a metal weak moments that the real one lacks, so this one's may not be real.", "Spin–orbit coupling takes the ground state's density of states at the Fermi level from 1.16 to 1.77 per eV per atom. So large a change may come from a sharp peak, and is then unreliable.", "Spin–orbit coupling takes the ground state's largest spin moment from 0.36 to 0.24 μB."]}, "run_times": {"this_property": ["r²SCAN single point, 2 runs (5 atoms): 7 s (128 k-points) and 15 s (1,152 k-points) on 4 vCPUs (Intel Xeon).", "r²SCAN relaxation (5 atoms, 512 k-points, 5 steps): 16 s on 4 vCPUs (Intel Xeon).", "r²SCAN DFPT electron–phonon coupling with its ground state, Boltzmann resistivity and Eliashberg equations (5 atoms, 432 k-points, 16-point q-mesh, 8,192-point fine k- and q-mesh): 29 min on 16 vCPUs (AMD EPYC).", "Together these used 7.8 vCPU-hours."]}}